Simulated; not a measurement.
{"formula": "CsPbScTe3", "space_group": "P2_1/m", "property": "electric field gradients and quadrupole couplings", "method": {"name": "r²SCAN+rVV10", "program": "dft", "known_error": "In our tests on 74 crystals, 83 quadrupole couplings of various elements lay typically 10% from the measured ones, and within 25% four times in five, though small ones can be far off."}, "notes": ["The gradients are for atoms at rest. Vzz is the tensor's principal value of largest size. A coupling is the size of eQVzz/h, for the isotope's tabulated quadrupole moment Q (Stone, IAEA, INDC(NDS)-0833, 2021). A site's number counts its element's sites in the structure's order.", "Spin–orbit coupling is left out, which can move the gradients at and beside Pb and Te. In our tests it moved some heavy elements' by next to nothing, and Bi's in Bi₂Se₃ by over half.", "We haven't compared a gradient at Pb with measurement, so the known error doesn't cover it.", "The remaining notes are on the crystal's structure and ground state.", "The ground state's two gaps alone don't show whether spin–orbit coupling has inverted the bands.", "Without spin–orbit coupling, the gap in r²SCAN+rVV10 of a compound of Pb, Bi or Po can be far wider than the real one, as it is in PbTe and Bi₂Te₃.", "With spin–orbit coupling a gap in r²SCAN+rVV10 is usually too narrow, unless the bands are inverted, so it needn't be nearer the real one than the gap without."], "values": {"sites": {"Cs": {"Vzz_1e21_V_per_m2": -6.31, "asymmetry": 0.14, "isotope": "133Cs", "quadrupole_coupling_size_MHz": 0.523, "highest_NQR_line_MHz": 0.112}, "Pb": {"Vzz_1e21_V_per_m2": -8.19, "asymmetry": 0.37}, "Sc": {"Vzz_1e21_V_per_m2": -0.86, "asymmetry": 0.58, "Vzz_axis": "at 27° to its shortest bond (to Te)", "isotope": "45Sc", "quadrupole_coupling_size_MHz": 4.56, "highest_NQR_line_MHz": 0.943}, "Te1": {"Vzz_1e21_V_per_m2": 29.3, "asymmetry": 0.12}, "Te2": {"Vzz_1e21_V_per_m2": -3.87, "asymmetry": 0.46}, "Te3": {"Vzz_1e21_V_per_m2": -24.0, "asymmetry": 0.33}}}, "structure": {"cell": {"a": 10.136, "b": 4.349, "c": 10.727, "beta": 107.12}, "sites": [["Cs", "2e", 0.1866, 0.25, 0.2208], ["Pb", "2e", 0.1344, 0.25, 0.5562], ["Sc", "2e", 0.6345, 0.25, 0.1495], ["Te", "2e", 0.1536, 0.25, 0.8347], ["Te", "2e", 0.5622, 0.25, 0.8691], ["Te", "2e", 0.6603, 0.25, 0.4362]], "relaxed_in": "r²SCAN+rVV10", "starting_structure": "a calculated one from the Alexandria database"}, "ground_state": {"method": "r²SCAN+rVV10", "program": "dft", "energy_above_hull_meV_per_atom": 53, "magnetic_order": "none"}, "run_times": {"this_property": ["r²SCAN+rVV10 single point with electric field gradients (12 atoms, 84 k-points): 21 s on 16 vCPUs (Intel Xeon)."]}}